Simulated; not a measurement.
{"formula": "AuAlCr4S8", "space_group": "F-43m", "property": "band gap", "method": {"name": "HSE06, without phonons or spin–orbit coupling, but for the values that name the coupling", "program": "dft", "known_error": "In our tests on 44 magnetic insulators of 3d metals, HSE06 missed the measured gap, mostly an edge of absorption, by 0.7 eV on average, and was usually too wide."}, "notes": ["Whether the gap is direct is judged in the zone of the magnetic cell, which is twice as large as the crystal's primitive cell and folds its bands.", "HSE06 can open a false gap in a magnetic chalcogenide, pnictide or intermetallic compound of V, Cr, Fe, Co or Ni that is really a metal, or make a real gap far too wide: in one of our tests three times the measured one.", "That is with the moments along c, and is only an estimate, since a magnet's band edges may be other states in the two methods.", "The remaining notes are on the crystal's structure and ground state.", "r²SCAN can choose the wrong magnetic order, or give one to a crystal that really has none."], "caution": "The crystal's structure or ground state is in some doubt; see the notes after the results.", "structure": {"cell": {"a": 10.063}, "sites": [["Au", "4a", 0, 0, 0], ["Al", "4c", 0.25, 0.25, 0.25], ["Cr", "16e", 0.6276, 0.6276, 0.6276], ["S", "16e", 0.3817, 0.3817, 0.3817], ["S", "16e", 0.8614, 0.8614, 0.8614]], "relaxed_in": "r²SCAN", "starting_structure": "a guess, made by putting other elements into another crystal's structure, and relaxing or resizing it with learned potentials"}, "values": {"band_gap_eV": 2.05, "gap_type": "direct", "least_direct_gap_eV": 2.05, "band_gap_with_spin_orbit_eV": 2.02}, "ground_state": {"method": "r²SCAN", "program": "dft", "energy_above_hull_meV_per_atom": 12, "band_gap_eV": 1.38, "band_gap_with_spin_orbit_eV": 1.34, "magnetic_order": "antiferromagnetic"}, "notes_on_the_results": {"notes": ["The gap with spin–orbit coupling is HSE06's, less the 0.03 eV that the coupling takes from the gap in r²SCAN on this structure.", "The remaining notes are on the crystal's structure and ground state.", "In its magnetic order, a distortion strains the crystal by up to 0.3%, which is averaged out in the structure that is given."]}, "run_times": {"this_property": ["HSE06 single point with band energies (28 atoms, 18 k-points, bands at 5 k-points, spin-polarised): 1.9 min on 16 vCPUs (AMD EPYC)."]}}